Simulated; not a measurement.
{"formula": "Ca2NiN2", "space_group": "I4/mmm", "property": "altermagnetism and spin splitting", "method": {"name": "r²SCAN", "program": "dft", "known_error": "Its classing of a given order agreed with a second analysis for all 137 antiferromagnets in our tests, so it is as sure as the calculated order and structure."}, "notes": ["These values belong to the calculated collinear order, which may well not be the real one, and another order would have others.", "In the calculated order, spins are opposed in all of the Ni–Ni pairs at 3.56 Å and in none at 5.03 Å. The real crystal's pattern can be another.", "The remaining notes are on the crystal's structure and ground state.", "r²SCAN can choose the wrong magnetic order, or give one to a crystal that really has none."], "caution": "The crystal's structure or ground state is in some doubt; see the notes after the results.", "structure": {"cell": {"a": 3.558, "c": 12.084}, "sites": [["Ca", "4e", 0, 0, 0.3473], ["Ni", "2a", 0, 0, 0], ["N", "4e", 0, 0, 0.1444]], "relaxed_in": "r²SCAN", "starting_structure": "a measured one from the Crystallography Open Database"}, "values": {"is_altermagnet": false, "largest_spin_moment_within_a_sphere_μB": 1.09}, "ground_state": {"method": "r²SCAN", "program": "dft", "energy_above_hull_meV_per_atom": 0, "magnetic_order": "antiferromagnetic"}, "notes_on_the_results": {"notes": ["It isn't an altermagnet, since a translation takes one spin's atoms to the other's, which makes the two spins' bands the same at every k-point. None of the orders that were searched is one.", "The remaining notes are on the crystal's structure and ground state.", "Without a U, the gap in r²SCAN of a compound with moments on an open d shell can be several times too narrow."]}}